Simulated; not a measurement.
{"title": "Diffusion of In through NbAl₃, by Al vacancies", "series": ["Guests in NbAl₃, on the Al site", "In in intermetallic compounds, on a host atom's site"], "method": "Plane-wave PAW DFT in our DFT code, in a neutral periodic cell of the ideal crystal, of fixed size, at 0 K, with no zero-point energy or spin–orbit coupling. The learned potential PET-OMat-S 1.0 proposed starting structures, and gives none of the values. r²SCAN relaxed them with quicker settings: a 2×2×2 k-mesh, a smearing of 0.2 eV, coarser grids, larger cores for a host's late metals, and plane waves that fade out around 390 eV. r²SCAN's energies are single points at those structures, on a 6×6×5 mesh (interpolated from a coarser one) with that cutoff at 390 eV and a search for lower electronic and magnetic states, and are extrapolated from a smearing of 0.1 eV to none. PBEsol, RPBE and optB86b-vdW gave single points on the coarse mesh, with spin only where r²SCAN has moments and with those structures stretched to each one's own lattice, and take r²SCAN's correction for the mesh.", "search": "The potential found 17 forms and tried 57 paths between them. r²SCAN then made 15 relaxations, screened the saddles that could matter by single points, and made 8 climbing-image elastic bands, from bent starts. No saddle's vibrations were calculated. The search allows one vacancy, within 5.2 Å of the guest, and at most one host atom on a wrong site, so it leaves out clusters of vacancies. This is diffusion through the perfect lattice, while in a real film grain boundaries are often much faster.", "definitions": "The migration barrier is the highest saddle of the lowest path found on which the guest can travel without end, over the defect's lowest form. The pair has to travel as a whole, so the vacancy must also get round the guest, or leave it and come back. A binding energy is positive where the two attract. The activation energies are the highest saddle over the lone guest on its site, with and without the cost of making the vacancy, and hold at low temperature while few guests are paired. But where a vacancy costs less than the binding energy, most guests on these sites are paired in equilibrium, so the one with equilibrium vacancies counts from the pair, and equals the migration barrier. Clusters aren't allowed for. A guest that prefers another sort of site has to pay that difference too. A removed host atom goes to a reservoir at either of two limits. Each is where the host meets that pure element (body-centred cubic Nb; face-centred cubic Al) or, if that comes first, where the other element's vacancies cost nothing. Each method has its own limits, which are named as in r²SCAN. These are outer bounds, which ignore antisites, the host's other compounds and any that the guest would form. A relaxation volume is by how much the defect would swell the crystal at a fixed shape (which the bulk modulus also assumes), and directions are on the conventional cell's three axes.", "known_errors": "Against measurements, the main method's activation energies with equilibrium vacancies, taken at a pure element's chemical potential or midway between the two and not at these records' narrower limits, were 51% off on average (2.25 eV, and at worst 101% too high, for Mo in MoSi₂) for 10 cases in TiC, ZrC, NbC, NiAl, MoSi₂, TiSi₂, CoSi₂ and TiN, and 9 were too high. That misses our mark for the values. The other functionals erred alike. The cell's size and the search's limits explain a part. The rest, which wasn't tested, is probably that real samples are off stoichiometry, and diffuse by clusters of defects or along boundaries. So diffusion in a real film may be many decades faster. The barrier wasn't checked apart from the other terms. In tests, a final mesh 1.6 times as dense moved 9 barriers by 0.01 eV on average (0.4% of their size, and 0.03 eV at most), and 21 vacancies' formation energies by 0.03 eV on average (1.4% of their size, and 0.13 eV at most). Cells of twice the size moved 14 barriers by 0.09 eV on average (3.0% of their size, and 0.39 eV at most), and 12 vacancies' formation energies by 0.07 eV on average (2.3% of their size, and 0.29 eV at most). VASP in our DFT code's place moved 7 barriers by 0.01 eV on average (0.3% of their size, and 0.02 eV at most), and 4 vacancies' formation energies by 0.01 eV on average (0.3% of their size, and 0.02 eV at most). The search can miss a lower path or form. Of 53 routes that a test searched again, twice as hard and with other potentials, 4 ended with a saddle or a resting form over 0.1 eV lower, and 2 with one that much higher, by up to 23% of the barrier. Binding energies are less sure in proportion. The denser mesh moved 7 of them by 0.03 eV on average (9% of their size, and 0.06 eV at most), and the larger cells moved 10 by 0.04 eV (10%, and 0.14 eV at most).", "host": {"name": "NbAl₃", "structure": "TiAl₃ type", "space_group": "I4/mmm (139)", "r²SCAN lattice constants, Å": [3.835, 3.835, 8.579], "r²SCAN bulk modulus, GPa": 136, "supercell": "108 sites, at least 11.5 Å from their images", "formation energy, eV per atom": {"r²SCAN": -0.48, "PBEsol": -0.42, "RPBE": -0.42, "optB86b-vdW": -0.42}, "r²SCAN mean Bader charges, e": {"Nb": -0.58, "Al": 0.19}, "r²SCAN chemical potentials, in eV from the pure elements'": {"Nb-rich": {"Nb": 0.0, "Al": -0.64}, "Al-rich": {"Nb": -1.93, "Al": 0.0}}}, "values": {"migration barrier, eV": {"r²SCAN": 1.04, "PBEsol": 0.86, "RPBE": 0.88, "optB86b-vdW": 0.83}, "vacancy's formation energy, eV": {"against pure Al": {"r²SCAN": 2.42, "PBEsol": 2.29, "RPBE": 2.06, "optB86b-vdW": 2.18}, "Nb-rich": {"r²SCAN": 1.78, "PBEsol": 1.73, "RPBE": 1.5, "optB86b-vdW": 1.62}, "Al-rich": {"r²SCAN": 2.42, "PBEsol": 2.29, "RPBE": 2.06, "optB86b-vdW": 2.18}}, "activation energy with equilibrium vacancies, eV": {"Nb-rich": {"r²SCAN": 2.66, "PBEsol": 2.44, "RPBE": 2.22, "optB86b-vdW": 2.3}, "Al-rich": {"r²SCAN": 3.3, "PBEsol": 3.01, "RPBE": 2.78, "optB86b-vdW": 2.86}}, "binding energy of the lowest pair, eV": {"r²SCAN": 0.17, "PBEsol": 0.15, "RPBE": 0.16, "optB86b-vdW": 0.14}, "activation energy at a fixed concentration of vacancies, eV": {"r²SCAN": 0.87, "PBEsol": 0.72, "RPBE": 0.72, "optB86b-vdW": 0.69}, "the path's highest hop that moves the guest": {"in which": "the guest moves 2.26 Å", "its top over the lowest pair, eV": {"r²SCAN": 0.93, "PBEsol": 0.8, "RPBE": 0.74, "optB86b-vdW": 0.76}}, "directions": "That barrier is for travel within the (0 0 1) plane or any equivalent. A vacancy that goes further than 5.2 Å from the guest wasn't tried, and might open more directions at that barrier.", "migration barrier in all three dimensions (an upper bound), eV": {"r²SCAN": 1.55, "PBEsol": 1.44, "RPBE": 1.37, "optB86b-vdW": 1.35}, "agreement": "r²SCAN, PBEsol, RPBE and optB86b-vdW put the migration barrier from 0.83 to 1.04 eV, a spread of 20% of r²SCAN's value."}, "rates": {"about": "Each is log₁₀ of a rate in s⁻¹, as ν exp(−E/kT) with that functional's energy. ν is 4.7 THz, the frequency in a sine-shaped well of the limiting hop's r²SCAN height, length and mass. That leaves out the entropy and the number of equivalent hops, which can add two or more decades, and an error of 0.1 eV is 0.75 decades at 400 °C.", "one pair's passages over the highest saddle": {"100 °C": {"r²SCAN": -1.4, "PBEsol": 1.0, "RPBE": 0.9, "optB86b-vdW": 1.5}, "400 °C": {"r²SCAN": 4.9, "PBEsol": 6.2, "RPBE": 6.1, "optB86b-vdW": 6.5}, "800 °C": {"r²SCAN": 7.8, "PBEsol": 8.6, "RPBE": 8.6, "optB86b-vdW": 8.8}}}, "the lowest form, in r²SCAN": {"form": "The guest is on a site of Al, 0.11 Å from its centre. Empty site: Al (2.8 Å from the guest).", "guest's nearest atoms' distances, Å": {"Al": [2.72, 2.72, 2.8, 2.8, 2.89, 2.96, 2.96], "Nb": [2.89, 2.89, 2.93, 3.01]}, "guest's Bader charge, e": -0.83, "guest's Bader volume, Å³": 22.7, "guest's moment, μB": 0.0, "relaxation volume, Å³": 3.9, "atoms around the guest (x y z from it, Å)": "Al -1.90 -1.96 -0.03; Al -1.89 1.96 -0.04; Al 2.01 -1.94 -0.08; Al 2.01 1.94 -0.08; Nb 0.10 -1.98 2.09; Nb 0.10 1.99 2.09; Al 1.96 0.00 2.13; Nb -1.88 0.00 -2.25; Al 0.06 1.93 -2.25; Al 0.06 -1.92 -2.25; Nb 2.00 0.00 -2.25"}, "the highest saddle, in r²SCAN": {"on a hop in which": "an atom of Al moves 2.38 Å", "that atom's nearest atoms' distances, Å": {"Nb": [2.63, 2.65], "Al": [2.63, 2.69, 2.84, 2.94, 3.02], "In": [2.91]}, "guest's nearest atoms' distances, Å": {"Al": [2.75, 2.76, 2.85, 2.87, 2.91, 2.96, 2.97, 2.97], "Nb": [2.88, 2.92, 2.97, 2.97]}, "guest's Bader charge, e": -0.74, "guest's Bader volume, Å³": 21.7, "guest's moment, μB": 0.0, "relaxation volume, Å³": 5.2, "atoms around the guest (x y z from it, Å)": "Al -1.86 2.02 0.00; Al 1.93 -1.97 0.00; Al 2.02 2.01 0.00; Al -1.84 0.05 2.20; Nb -1.84 0.11 -2.21; Al -0.99 -2.74 0.02; Nb 0.11 -1.84 2.27; Al 0.08 -1.87 -2.29; Nb 0.09 2.01 2.18; Nb 2.02 0.07 -2.17; Al 2.02 0.08 2.18; Al 0.09 2.01 -2.19"}, "path": {"about": "Energies here are r²SCAN's with the quicker settings, over form A, which is the lowest with the final ones. These hops can be repeated without end, and each round advances the guest by 1.92 Å along [1 0 0] on average.", "forms": {"A": {"energy, eV": 0.0, "form": "The guest is on a site of Al, 0.11 Å from its centre. Empty site: Al (2.8 Å from the guest)."}, "B": {"energy, eV": 0.34, "form": "The guest is on a site of Al, 0.23 Å from its centre. Empty site: Al (2.5 Å from the guest)."}, "C": {"energy, eV": 0.63, "form": "The guest is on a site of Al, 0.02 Å from its centre. Empty site: Al (3.8 Å from the guest)."}}, "hops": [{"from": "B", "to": "C", "in which": "an atom of Al moves 2.38 Å", "top, eV": 1.04}, {"from": "C", "to": "B", "in which": "an atom of Al moves 2.38 Å", "top, eV": 1.04}, {"from": "B", "to": "B", "in which": "the guest moves 2.26 Å", "top, eV": 0.93}]}, "run_times": ["r²SCAN relaxation of the perfect supercell, in our DFT code (108 atoms): 38 s on 16 vCPUs (AMD EPYC).", "r²SCAN single points at the full cutoff, on the fine mesh with a search for lower electronic states, and on the coarse mesh, in our DFT code, 9 runs (107 to 108 atoms): 22 to 34 s each on one H100.", "single points in PBEsol, RPBE, optB86b-vdW, in our DFT code, 4 runs (107 to 108 atoms): 9 to 24 s each on one H100.", "relaxations of a reference crystal or molecule in each functional, in our DFT code, 8 runs (1 to 4 atoms): 5 to 50 s each on 8 vCPUs (AMD EPYC, Intel Xeon).", "a search for forms and paths with the learned potential PET-OMat-S 1.0, which only proposes structures (107 atoms): 279 s on 8 vCPUs (AMD EPYC).", "a stretch of the search for the lowest path, which is many r²SCAN relaxations and elastic bands, in our DFT code (107 atoms): 127 s on one H100.", "a search for single sites' forms with the learned potential PET-OMat-S 1.0, which only proposes structures, 2 runs (107 to 108 atoms): 70 to 276 s each on 4 vCPUs (AMD EPYC).", "r²SCAN relaxations of one site, in our DFT code, 2 runs (107 to 108 atoms): 65 to 128 s each on 8 vCPUs (AMD EPYC, AMD EPYC 9755)."]}